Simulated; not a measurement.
{"formula": "Ir3Au2In8", "space_group": "Cmmm", "property": "Bader charges", "method": {"name": "r²SCAN, with Bader's analysis of the density", "program": "our DFT code", "known_error": "In our tests on over 100 crystals, our DFT code's and VASP's mean charges of an element differed by 0.01 e in the median, and by about 0.3 e at most, in perchlorates, where our DFT code's match a calculation with all the electrons."}, "notes": ["Sites are numbered by element in the order of the structure's list, and are given only where an element's atoms differ by 0.05 e or more.", "A Bader charge is not an oxidation state: in a salt it's usually smaller, and in an alloy it also counts how the atoms share the space.", "Our own script averages the atoms' charges, and gives any maximum of the density on a bond between two like atoms of a non-metal or metalloid to those atoms.", "Electrons between the atoms, as in an electride, count as an atom's unless the density has a maximum there.", "The values leave out spin–orbit coupling."], "structure": {"cell": {"a": 9.082, "b": 13.139, "c": 4.539}, "sites": [["Ir", "2a", 0, 0, 0], ["Ir", "4h", 0.2418, 0, 0.5], ["Au", "4i", 0, 0.2529, 0], ["In", "4j", 0, 0.1267, 0.5], ["In", "4j", 0, 0.3858, 0.5], ["In", "8p", 0.244, 0.3804, 0]], "relaxed_in": "r²SCAN", "starting_structure": "a calculated one from the Alexandria database"}, "values": {"mean_charges_e": {"Ir": -1.13, "Au": -1.05, "In": 0.68}, "charges_of_unlike_sites_e": {"Ir1": -0.83, "Ir2": -1.27, "In1": 0.71, "In2": 0.65, "In3": 0.69}, "mean_basin_volumes_Å3": {"Ir": 22.5, "Au": 25.5, "In": 19.0}}, "ground_state": {"method": "r²SCAN", "program": "our DFT code", "energy_above_hull_meV_per_atom": 29, "magnetic_order": "none"}, "run_times": {"this_property": ["Our DFT code, r²SCAN single point with Bader charges (13 atoms, 336 k-points): 30 s on 16 vCPUs (Intel Xeon)."]}}